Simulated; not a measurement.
{"formula": "BaCuSb", "space_group": "I4_1md", "property": "refractive index and optical absorption", "method": {"name": "r²SCAN+rVV10 by independent particles, moved to HSE06's gap, without excitons, local fields, phonons or spin–orbit coupling", "program": "dft", "known_error": "In our tests on 54 crystals with direct gaps over 1.2 eV, it missed the refractive index measured below the gap by 3% on average, while Abbe numbers were about a quarter too high, and absorption near the edge was often only half the measured."}, "notes": ["The onsets share the error of HSE06's gap. In our tests on 80 compounds of Cu or Ag, HSE06 missed the measured gap by 0.35 eV on average, and was usually too narrow."], "caution": "Some of these results are doubtful; see the notes after them.", "structure": {"cell": {"a": 4.653, "c": 15.781}, "sites": [["Ba", "4a", 0, 0, 0], ["Cu", "4a", 0, 0, 0.4142], ["Sb", "4a", 0, 0, 0.582]], "relaxed_in": "r²SCAN+rVV10", "starting_structure": "a calculated one from the Alexandria database"}, "values": {"refractive_index_at_long_wavelengths": 3.54, "electronic_permittivity": 12.5, "refractive_index_at_589_nm": 4.84, "refractive_index_at_589_nm_by_polarisation": {"across c": 4.94, "along c": 4.68}, "birefringence_at_long_wavelengths": 0.342, "birefringence_at_589_nm": 0.262, "abbe_number": null, "onset_of_direct_absorption_at_1_per_μm_eV": 0.97, "onset_above_band_gap_eV": 0.19, "onset_of_direct_absorption_at_10_per_μm_eV": 1.66, "direct_absorption_at_589_nm_per_μm": 36, "efficiency_of_an_ideal_solar_cell_0.5_μm_thick_by_direct_absorption_percent": 21.8}, "ground_state": {"method": "r²SCAN+rVV10", "program": "dft", "energy_above_hull_meV_per_atom": 40, "magnetic_order": "none"}, "notes_on_the_results": {"notes": ["Every transition is moved up by 0.44 eV, which makes the least direct gap 0.83 eV, as in HSE06. The band gap in HSE06 is 0.78 eV, and without phonons nothing is absorbed between the two.", "The transition across r²SCAN+rVV10's least direct gap, at Γ, is allowed: its Kane energy 2|p|²/m is 1.16 eV, as a mean over polarisations (0.00 across c and 3.5 along c).", "Some polarisation reaches 1 per μm at 0.85 eV, and at 1.18 eV all of them do, a spread of 0.33 eV. By axis, it is first reached at 1.18 eV across c and 0.85 eV along c.", "Up to 8 eV, the mean ε₂, smoothed by 0.1 eV, has peaks of 19 at 2.2 eV and 11 at 3.9 eV.", "Light of 589 nm lies above the direct gap, so the index there is the real part of a complex one, which we haven't tested and which can change fast with the wavelength. The mean index doesn't rise from 656 nm to 486, where it is 4.50 and 3.18, so it has no Abbe number.", "Sunlight (AM1.5G) offers 56.0 mA/cm² above the band gap of 0.78 eV, of which a film 500 nm thick on a mirror, with no reflection at its front, absorbs 48.1 by direct transitions. With only the radiative loss of a perfect absorber with that gap, a film's efficiency would be 21.8%. That is as uncertain as the absorption near the edge.", "The shift exceeds the gap that it corrects, so the strength of the absorption near the edge is uncertain. If p, d or f levels of Sb form a band edge, spin–orbit coupling mixes them, which can shrink the spread between polarisations.", "Spin–orbit coupling, which is left out, narrows the band gap by 0.05 eV, but hardly changes the least direct one.", "The remaining notes are on the crystal's structure and ground state.", "The crystal lies 40 meV per atom above another structure of this formula, one from the Materials Project in space group P6_3/mmc.", "In r²SCAN+rVV10, a gap as narrow as this crystal's is often half the real one, or less."]}, "run_times": {"this_property": ["HSE06 single point with band energies (6 atoms, 147 k-points, bands at 7 k-points): 50 s on 16 vCPUs (Intel Xeon).", "r²SCAN+rVV10 single point with independent-particle optics (6 atoms, 243 k-points, 85 bands, k·p interpolation between the k-points): 49 s on 4 vCPUs (Intel Xeon).", "r²SCAN+rVV10 single point with independent-particle optics (6 atoms, 243 k-points, 1 k-point for the optics, 19 empty bands): 35 s on 4 vCPUs (Intel Xeon).", "Together these used 19 vCPU-minutes."]}}